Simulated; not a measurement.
{"formula": "BaSm2CuO5", "space_group": "Pnma", "property": "the electronic and static permittivities, Born charges and optical vibrations at Γ", "method": {"name": "the dielectric response, starting from the crystal as relaxed in HSE06", "program": "Our DFT code and perhaps", "as_run": ["Our DFT code calculated the response to a field and the vibrations at Γ by perturbation theory in HSE06, for the relaxed crystal, in its magnetic order. The force constants come from a coarser k-mesh than usual, on which soft polar vibrations come out too soft."], "in_general": "Perturbation theory gives the electronic permittivity and, except in most magnets, the Born charges. Where it can't take the ground state's functional, another stands in. Harmonic vibrations give the ions' part. Against measurements, r²SCAN's electronic permittivity was typically 5% off (HSE06's 2%), at worst 31% high or 66% low, and the top frequency 3%. Across 120 crystals, r²SCAN's static permittivity was typically 4% off below 20, and 21% above. Our DFT code gives the electrons' response and force constants. A repeat uses VASP. Our own scripts take slopes where runs give only forces or Berry phases, impose symmetry and sum rules, find the modes, and apply Gonze and Lee's formulas.", "caveats": ["Our PAW files hold the 4f electrons of Sm in the core, as those of a trivalent ion, so its 4f moments and levels are left out unless a method treats that shell by name."]}, "notes": ["Our DFT code calculated the response to a field and the vibrations at Γ by perturbation theory in HSE06, for the relaxed crystal, in its magnetic order. The force constants come from a coarser k-mesh than usual, on which soft polar vibrations come out too soft."], "caution": "Some of these results are doubtful; see the notes after them.", "structure": {"cell": {"a": 12.36, "b": 5.746, "c": 7.306}, "sites": [["Ba", "4c", 0.0934, 0.25, 0.0678], ["Sm", "4c", 0.2122, 0.25, 0.6122], ["Sm", "4c", 0.4261, 0.25, 0.8943], ["Cu", "4c", 0.3395, 0.25, 0.2831], ["O", "4c", 0.4026, 0.25, 0.575], ["O", "8d", 0.0683, 0.5109, 0.6658], ["O", "8d", 0.2279, 0.0078, 0.3491]], "relaxed_in": "HSE06", "starting_structure": "a measured one from the Crystallography Open Database"}, "values": {"electronic_permittivity": null, "static_permittivity": null, "refractive_index": null, "birefringence": null, "lowest_optical_vibration_at_Γ_in_cm⁻¹": null, "highest_vibration_at_Γ_without_the_longitudinal_shift_in_cm⁻¹": null, "highest_vibration_at_Γ_with_the_longitudinal_shift_in_cm⁻¹": null}, "notes_on_the_results": {"notes": ["This tool's values are printed only as calculated, and are too unsure to count as results. The response to a field didn't converge with the k-points of our usual mesh, and a run on a finer one gave no result.", "Electronic permittivity ε∞, with the ions held: 4.40 along a, 4.31 along b and 4.13 along c, with a mean of 4.28. Well below the gap and above the vibrations, the mean gives a refractive index of 2.069, and the birefringence is 0.066.", "Born charges in e, as means over directions, with their range over an element's sites: Ba +2.78, Sm +3.77 to +4.03, Cu +1.80, O −2.63 to −2.42.", "Static permittivity, with the ions free and the cell held: 18.1 along a, 21.7 along b and 21.6 along c, with a mean of 20.5. Of the 16.2 that the ions add to the mean, 2.20 comes from the vibration at 78 cm⁻¹ (kinetic energy 77% Ba and 12% Sm), 2.04 from that at 74 cm⁻¹ (55% Ba and 31% O) and 1.62 from that at 262 cm⁻¹ (47% O, 33% Sm and 19% Cu). The lowest vibration that adds 0.1 or more is at 64 cm⁻¹ (87% Ba and 12% Sm), and adds 0.14. The polar vibrations' mean frequency, weighted by what each adds and taken over inverse squares, is 121 cm⁻¹.", "Optical vibrations at Γ, without the longitudinal shift, run from 54 to 604 cm⁻¹, and number 105. The lowest one's kinetic energy is 77% Ba and 18% Sm, and the highest one's 100% O. With the field that a long polar wave brings, the highest frequency in any direction is 609 cm⁻¹."], "on_the_method": {"caveats": ["This tool's values are printed only as calculated, and are too unsure to count as results."]}}, "run_times": {"this_calculation": ["Our DFT code, HSE06 DFPT Γ-point phonons with their ground state (36 atoms, 8 k-points, spin-polarised): 3.4 h on 32 vCPUs (AMD EPYC).", "Our DFT code, HSE06 single point (36 atoms, 12 k-points, spin-polarised): 6.5 min on 16 vCPUs (AMD EPYC).", "Our DFT code, HSE06 DFPT permittivity and Born charges with their ground state (36 atoms, 12 k-points, spin-polarised): 43 min on 32 vCPUs (AMD EPYC).", "Our DFT code, HSE06 DFPT permittivity and Born charges with their ground state, unfinished (36 atoms, 32 k-points, spin-polarised): 10 h on 32 vCPUs (Intel Xeon).", "Together these used 452 vCPU-hours."]}}